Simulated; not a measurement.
{"material": "CaPd2Ge2", "space_group": "I4/mmm (139)", "method": "Plane-wave PAW DFT in our DFT code, on a perfect, fully ordered crystal, which may really be disordered, or stable only at another pressure or temperature. The main method, r²SCAN, relaxed it at 0 K within its space group, and searched its primitive cell for a lower electronic or magnetic state. Its Fermi surface is in r²SCAN, PBEsol, LAK (the meta-GGA of Lebeda, Aschebrock and Kümmel), HSE06 and r²SCAN with spin–orbit coupling, all from that structure and any moments, with no further search. Spin–orbit coupling is left out unless it's named. The interpolated bands were cut into sheets at a row of energies, for a thermal mean at 295 K, and Chambers's formula was summed over the electrons' semiclassical orbits on them, without magnetic breakdown. Except in any section on phonons, the scattering isn't calculated. Every state is assumed to have either the same mean free path λ or the same relaxation time, whose size then cancels from the weak-field Hall coefficient. In r²SCAN and r²SCAN with spin–orbit coupling the sheets are the program's coarser ones, since the run with the usual ones failed. The Hall tensors for assumed scattering in r²SCAN and r²SCAN with spin–orbit coupling, at 295 K, and any bands' parts of them, come instead from further runs, in which our own code summed the weak-field limit of Chambers's formula over the sheets' triangles, with no orbits. Those sheets were cut at the usual accuracy, though in r²SCAN and r²SCAN with spin–orbit coupling without the program's optional refinement.", "definitions": "The Hall tensor R is that of E = (R B) × J, and is negative for electrons. Its mean is a third of its trace. The Hall density is 1/|eR|, from that mean, and counts the carriers only for a single round pocket. ρλ is the resistivity times an equal path, and its mean is that of the mean conductivity. The Hall mobility is the size of the mean R over the mean resistivity, so in an anisotropic metal it mixes directions. It's left out where the anisotropy is extreme, or puts it above the mobility for every choice of axes. The ballistic conductance is per area of the named plane. x lies along a, y in the plane of a and b, and z at right angles to both.", "tests": "Our tests, as shares of a Hall tensor's largest component (or of 0.5e-10 m³/C, if that is more), for assumed scattering: in the main method, finer meshes and sheets moved about 4,000 metals' tensors at 0 K by a median 0.3%, about one in 100 by over 10%, and the worst by 56%. Our own sum over the triangles stands in for the orbits where the usual sheets failed, where ρλ differs over tenfold between directions, or where the tensors at 0 and 295 K lie very far apart. In PBEsol, VASP with BoltzTraP2 repeated 131 cells of up to 8 atoms within a median 2.5% for equal paths and 5% for equal times, though a tenth were over about 20% off, and the worst 73%. The finer settings moved the mean transverse magnetoresistance at 100 T nm by a median 0.3% of itself and up to 20%, where it's over 0.001%. HSE06's k-mesh is twice as coarse as the others', and neither it nor the phonons' meshes were tested.", "lab_check": "Our Hall coefficients missed their lab check, which was fixed beforehand for equal paths. In 15 nonmagnetic compounds at room temperature, two of them silicides and none an aluminide, the main method's differed from the measured ones by a median 59%, with one sign wrong, and 5 of 14 elements' signs were wrong too. For equal times the compounds' differed by 57%, with no sign wrong. With the phonons' own scattering they differed by 39%, with no sign wrong, in the 14 that gave a value. Most of the measurements are of films or were read off figures, and three doubtful ones were left out. Other studies of three of our worst misses, which we looked for only afterwards, differ from those used by up to tenfold and lie nearer to ours, so these figures may overstate our errors up to twofold.", "series": ["Crystals in I4/mmm with 2 Ge, 2 Pd and 1 X in the primitive cell: Hall coefficients", "Crystals in I4/mmm with 1 Ca, 2 Ge and 2 X in the primitive cell: Hall coefficients", "Crystals in I4/mmm with 1 Ca, 2 Pd and 2 X in the primitive cell: Hall coefficients"], "doubts": ["Some of these results are doubtful; see the notes after them."], "with_the_phonons'_scattering": "Its phonons weren't calculated, so its stability is unchecked too.", "Hall_coefficient_at_295_K_for_assumed_scattering_1e-10_m3_C": {"r²SCAN": {"equal_mean_free_paths": {"field along a": 0.448, "field along c": 0.882, "mean": 0.593}, "equal_relaxation_times": {"field along a": 1.68, "field along c": 0.175, "mean": 1.18}}, "PBEsol": {"equal_mean_free_paths": {"field along a": 0.376, "field along c": 0.992, "mean": 0.581}, "equal_relaxation_times": {"field along a": 1.68, "field along c": 0.357, "mean": 1.24}}, "LAK": {"equal_mean_free_paths": {"field along a": 0.47, "field along c": 0.922, "mean": 0.621}, "equal_relaxation_times": {"field along a": 1.67, "field along c": 0.182, "mean": 1.18}}, "HSE06": {"equal_mean_free_paths": {"field along a": 0.37, "field along c": 1.08, "mean": 0.605}, "equal_relaxation_times": {"field along a": 1.5, "field along c": 0.449, "mean": 1.15}}, "r²SCAN with spin–orbit coupling": {"equal_mean_free_paths": {"field along a": 0.439, "field along c": 0.835, "mean": 0.571}, "equal_relaxation_times": {"field along a": 1.68, "field along c": 0.136, "mean": 1.17}}}, "its_mean_for_equal_paths": {"sign": "All 5 methods with a value have it positive, though they share that assumption.", "range_across_methods_1e-10_m3_C": 0.05, "as_percent_of_their_mean_size": 8.4}, "from_that_mean": {"r²SCAN": {"sign": "as of holes", "Hall_density_1e22_per_cm3": 10.5, "Hall_density_per_atom": 1.97, "Hall_mobility_for_each_nm_of_path_cm2_V_s": 0.53}, "PBEsol": {"sign": "as of holes", "Hall_density_1e22_per_cm3": 10.7, "Hall_density_per_atom": 2.01, "Hall_mobility_for_each_nm_of_path_cm2_V_s": 0.522}, "LAK": {"sign": "as of holes", "Hall_density_1e22_per_cm3": 10.1, "Hall_density_per_atom": 1.88, "Hall_mobility_for_each_nm_of_path_cm2_V_s": 0.556}, "HSE06": {"sign": "as of holes", "Hall_density_1e22_per_cm3": 10.3, "Hall_density_per_atom": 1.93, "Hall_mobility_for_each_nm_of_path_cm2_V_s": 0.542}, "r²SCAN with spin–orbit coupling": {"sign": "as of holes", "Hall_density_1e22_per_cm3": 10.9, "Hall_density_per_atom": 2.05, "Hall_mobility_for_each_nm_of_path_cm2_V_s": 0.508}}, "by_band_in_r²SCAN_for_equal_paths": {"about": "The bands near the Fermi level, upwards in energy, but for those with next to no part. Two that a screw axis sticks together on a face of the zone count as one.", "bands": [{"percent_of_the_conductivity": 2.8, "part_of_the_mean_Hall_coefficient_1e-10_m3_C": 0.646}, {"percent_of_the_conductivity": 52.7, "part_of_the_mean_Hall_coefficient_1e-10_m3_C": 1.37}, {"percent_of_the_conductivity": 28.6, "part_of_the_mean_Hall_coefficient_1e-10_m3_C": -0.879}, {"percent_of_the_conductivity": 15.9, "part_of_the_mean_Hall_coefficient_1e-10_m3_C": -0.547}]}, "magnetoresistance": {"about": "The rise of the resistivity in a field, in % and to no finer than 0.001, for equal paths. It depends only on the field times the path. A mean is over fields and currents along x, y and z. These values have no lab check.", "transverse_mean": {"r²SCAN": {"100 T nm": 1.2, "1000 T nm": 35.0}, "PBEsol": {"100 T nm": 1.2, "1000 T nm": 35.0}, "LAK": {"100 T nm": 1.2, "1000 T nm": 35.0}, "HSE06": {"100 T nm": 1.2, "1000 T nm": 35.0}, "r²SCAN with spin–orbit coupling": {"100 T nm": 1.1, "1000 T nm": 34.0}}, "longitudinal_mean": {"r²SCAN": {"100 T nm": 0.67, "1000 T nm": 17.0}, "PBEsol": {"100 T nm": 0.69, "1000 T nm": 18.0}, "LAK": {"100 T nm": 0.69, "1000 T nm": 17.0}, "HSE06": {"100 T nm": 0.68, "1000 T nm": 18.0}, "r²SCAN with spin–orbit coupling": {"100 T nm": 0.58, "1000 T nm": 17.0}}, "in_r²SCAN_at_100_T_nm": {"field along x": {"current along x": 0.58, "current along y": 0.78, "current along z": 1.7}, "field along y": {"current along x": 0.78, "current along y": 0.58, "current along z": 1.7}, "field along z": {"current along x": 1.1, "current along y": 1.1, "current along z": 0.83}}}, "Fermi_surface": {"r²SCAN": {"rho_lambda_1e-16_ohm_m2": {"along a": 11.0, "along c": 11.6, "mean": 11.2}, "mean_speed_1e5_m_s": 6.8, "ballistic_conductance_1e15_S_m2": {"(001)": 0.628, "(100)": 0.673, "(110)": 0.662, "(101)": 0.679, "(111)": 0.676}}, "PBEsol": {"rho_lambda_1e-16_ohm_m2": {"along a": 10.9, "along c": 11.6, "mean": 11.1}, "mean_speed_1e5_m_s": 6.46, "ballistic_conductance_1e15_S_m2": {"(001)": 0.63, "(100)": 0.675, "(110)": 0.663, "(101)": 0.681, "(111)": 0.679}}, "LAK": {"rho_lambda_1e-16_ohm_m2": {"along a": 11.0, "along c": 11.4, "mean": 11.2}, "mean_speed_1e5_m_s": 6.88, "ballistic_conductance_1e15_S_m2": {"(001)": 0.637, "(100)": 0.671, "(110)": 0.659, "(101)": 0.678, "(111)": 0.673}}, "HSE06": {"rho_lambda_1e-16_ohm_m2": {"along a": 11.2, "along c": 11.2, "mean": 11.2}, "mean_speed_1e5_m_s": 7.99, "ballistic_conductance_1e15_S_m2": {"(001)": 0.649, "(100)": 0.669, "(110)": 0.652, "(101)": 0.677, "(111)": 0.667}}, "r²SCAN with spin–orbit coupling": {"rho_lambda_1e-16_ohm_m2": {"along a": 11.0, "along c": 11.8, "mean": 11.2}, "mean_speed_1e5_m_s": 6.74, "ballistic_conductance_1e15_S_m2": {"(001)": 0.619, "(100)": 0.669, "(110)": 0.659, "(101)": 0.676, "(111)": 0.673}}}, "at_0_K": {"Hall_coefficient_1e-10_m3_C": {"r²SCAN": {"equal_mean_free_paths": {"field along a": 0.44, "field along c": 0.881, "mean": 0.587}, "equal_relaxation_times": {"field along a": 1.68, "field along c": 0.191, "mean": 1.18}}}, "largest_change_of_a_component_with_finer_meshes_and_sheets_in_r²SCAN": {"equal_mean_free_paths": {"1e-10_m3_C": 0.001, "percent_of_the_largest_component": 0.1}, "equal_relaxation_times": {"1e-10_m3_C": 0.003, "percent_of_the_largest_component": 0.2}}}, "copper_calculated_likewise": {"Hall_coefficient_at_295_K_1e-10_m3_C": {"with_the_phonons'_scattering": {"r²SCAN": -0.399, "PBEsol": -0.389, "RPBE": -0.477}, "equal_mean_free_paths": {"r²SCAN": -0.357, "PBEsol": -0.358, "LAK": -0.35, "HSE06": -0.375}, "equal_relaxation_times": {"r²SCAN": -0.452, "PBEsol": -0.453, "LAK": -0.444, "HSE06": -0.472}}, "transverse_magnetoresistance_at_100_T_nm_percent": {"r²SCAN": 0.027, "PBEsol": 0.027, "LAK": 0.027, "HSE06": 0.028}}, "structure_in_r²SCAN": {"conventional_cell": {"lengths_A": [4.2962, 4.2962, 10.1537], "angles_deg": [90.0, 90.0, 90.0]}, "primitive_vectors_A": [[-2.1481, 2.1481, 5.0769], [2.1481, -2.1481, 5.0769], [2.1481, 2.1481, -5.0769]], "fractional_sites": [["Ca", 0.0, 0.0, 0.0], ["Pd", 0.75, 0.25, 0.5], ["Pd", 0.25, 0.75, 0.5], ["Ge", 0.3764, 0.3764, 0.0], ["Ge", 0.6236, 0.6236, 0.0]]}, "notes_on_the_results": {"doubts": ["In HSE06 the program warned of a possible lower state, with a gap or unpaired spins, though true metals can get that warning too. None was searched for.", "In r²SCAN its bands' parts of the mean Hall coefficient for equal paths nearly cancel, so unequal scattering could change even its sign."]}, "run_times": ["r²SCAN relaxation of the crystal, with a search for lower electronic states, in our DFT code (5 atoms): 271 s on 32 vCPUs (Intel Xeon).", "Fermi sheets and their orbits in our DFT code, with no result as it ran out of memory: 176 s on 16 vCPUs (AMD EPYC).", "r²SCAN Fermi sheets at 295 K, with their orbits in a magnetic field, in our DFT code (5 atoms): 81 s on 16 vCPUs (Intel Xeon).", "r²SCAN Fermi sheets at 0 K, with their orbits in a magnetic field, in our DFT code, 2 runs (5 atoms): 64 to 71 s each on 16 vCPUs (Intel Xeon).", "PBEsol Fermi sheets at 295 K, with their orbits in a magnetic field, in our DFT code (5 atoms): 237 s on 16 vCPUs (Intel Xeon).", "LAK Fermi sheets at 295 K, with their orbits in a magnetic field, in our DFT code (5 atoms): 437 s on 16 vCPUs (Intel Xeon).", "HSE06 Fermi sheets at 295 K, with their orbits in a magnetic field, in our DFT code (5 atoms): 368 s on 16 vCPUs (Intel Xeon).", "r²SCAN with spin–orbit coupling Fermi sheets at 295 K, with their orbits in a magnetic field, in our DFT code, in which at least one calculation stopped for want of memory: 64 s on 16 vCPUs (AMD EPYC).", "r²SCAN with spin–orbit coupling Fermi sheets at 295 K, with their orbits in a magnetic field, in our DFT code (5 atoms): 40 s on 16 vCPUs (AMD EPYC).", "r²SCAN Fermi sheets at 295 K, for the sum over their triangles, in our DFT code (5 atoms): 17 s on 16 vCPUs (AMD EPYC).", "r²SCAN with spin–orbit coupling Fermi sheets at 295 K, for the sum over their triangles, in our DFT code (5 atoms): 70 s on 16 vCPUs (Intel Xeon)."]}